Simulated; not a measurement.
{"formula": "MgPt2Ga", "space_group": "P4/mmm", "property": "relaxed structure and formation energy", "method": {"name": "r²SCAN", "program": "our DFT code", "known_error": "On alloys and other crystals with few anions or none in our tests, it missed measured formation enthalpies by 0.05 eV per atom and volumes by 1.5% on average. Its competing phases and elements may have used any of our builds. Put on one zero, their energies agreed within 0.13 meV per atom in nine of ten, but about one magnetic run in fifty ended in another state."}, "notes": ["A learned potential took the relaxation's first steps, and DFT finished it. No distortion of lower symmetry was looked for, except any that an order of spins or orbitals brings, so the crystal may be unstable against one.", "The values with spin–orbit coupling rest on a further run, with no atom moved. All the others leave it out. In our tests on six compounds, our DFT code and VASP differed by 0.01 eV per atom on average in the coupling's effect on the formation energy.", "The hull is built from a list of measured and predicted phases of these elements, in the same method. Most of those were relaxed by a learned potential and then loosely by DFT, which in a few left the potential's cell as it was.", "In our tests the cohesive energies of 22 transition metals missed by 0.4 eV per atom on average, and a compound carries its elements' errors in proportion.", "The states at the Fermi level are averaged over about 0.1 eV.", "The formation energy is relative to hcp Mg, fcc Pt and α-Ga."], "values": {"formation_energy_eV_per_atom": -0.815, "energy_above_hull_meV_per_atom": 5, "cohesive_energy_eV_per_atom": 4.79, "band_gap_eV": 0.0, "states_at_fermi_level_per_eV_per_atom": 0.2, "unenhanced_sommerfeld_coefficient_mJ_per_K2_per_mol_of_atoms": 0.47, "density_g_per_cm3": 13.46, "volume_Å3_per_atom": 14.93, "magnetic_order": "none", "formation_energy_with_spin_orbit_eV_per_atom": -0.78, "band_gap_with_spin_orbit_eV": 0.0, "states_at_fermi_level_with_spin_orbit_per_eV_per_atom": 0.2, "dimensions_of_bonding": 3, "is_polar": false, "nearest_neighbours_Å": {"Mg–Pt": 2.72, "Pt–Ga": 2.72}, "neighbours": {"Mg": "8 Pt at 2.72 Å and 4 Ga at 2.87 Å [cuboctahedron]", "Pt": "4 Mg at 2.72 Å, 4 Ga at 2.72 Å and 4 Pt at 2.87 Å [cuboctahedron]", "Ga": "8 Pt at 2.72 Å and 4 Mg at 2.87 Å [cuboctahedron]"}, "shortest_distances_of_other_pairs_Å": {"Mg–Mg": 3.62, "Ga–Ga": 3.62}, "lowest_mixture_of_other_formulas": [{"formula": "Mg3Pt4Ga", "space_group": "I4/mmm", "share_of_atoms": 0.667, "formation_energy_eV_per_atom": -0.876, "structure_is_from": "Alexandria"}, {"formula": "PtGa", "space_group": "P6_3/mmc", "share_of_atoms": 0.333, "formation_energy_eV_per_atom": -0.708, "structure_is_from": "Alexandria"}], "energy_above_that_mixture_meV_per_atom": 5}, "structure": {"cell": {"a": 4.06, "c": 3.623}, "sites": [["Mg", "1a", 0, 0, 0], ["Pt", "2e", 0, 0.5, 0.5], ["Ga", "1c", 0.5, 0.5, 0]], "relaxed_in": "r²SCAN", "before_relaxation": {"source": "a calculated one from the Open Quantum Materials Database", "space_group": "P4/mmm", "cell": {"a": 4.094, "c": 3.656}, "sites": [["Mg", "1a", 0, 0, 0], ["Pt", "2e", 0, 0.5, 0.5], ["Ga", "1c", 0.5, 0.5, 0]]}}, "notes_on_the_results": {"notes": ["Another structure of this formula, one from the Materials Project in space group Fm-3m, lies 68 meV per atom above the crystal.", "The relaxed crystal is itself among the listed phases, one from OQMD.", "No lower state came from starting with parallel spins."]}, "run_times": {"relaxation_and_ground_state": ["The learned potential PET-MAD, first guess at the structure, which DFT may not use (4 atoms): 7 s on 4 vCPUs (AMD EPYC).", "Our DFT code, r²SCAN single point, 4 runs (4 atoms): from 6 s (504 k-points, light settings) to 9 s (504 k-points, spin-polarised, light settings) on 4 vCPUs (Intel Xeon), summing to 32 s.", "Our DFT code, r²SCAN relaxation (4 atoms, 600 k-points, 6 steps): 13 s on 4 vCPUs (Intel Xeon).", "Our DFT code, r²SCAN relaxation (4 atoms, 3,328 k-points, 4 steps): 17 s on 16 vCPUs (Intel Xeon).", "Our DFT code, r²SCAN single point with band energies (4 atoms, 686 k-points, bands at 326 k-points): 16 s on 4 vCPUs (Intel Xeon).", "Our DFT code, r²SCAN single point with density of states (4 atoms, 2,304 k-points): 22 s on 4 vCPUs (Intel Xeon).", "Our DFT code, r²SCAN+SOC single point with density of states (4 atoms, 2,304 k-points): 25 s on 16 vCPUs (Intel Xeon).", "Together these used 17 vCPU-minutes."]}}